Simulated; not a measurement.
{"series": "A molecule breaks one of a surface atom's bonds (the etchant: H₂O; the proton's relay: NH₃; the surface: β-Si₃N₄(0001) with 6.0 NH₂ and 6.0 NH per nm²; the site: 1; the atom's end groups at first: (OH); the kind of bond: one to the solid; the earlier steps' gas: H₂O)", "what_changes": "the number of earlier steps on that atom, and where an atom has unlike bonds the one that breaks", "about": "These values are gathered from the members' own records, and the series may have further members that aren't given here. A pair of members is compared in the methods that have both. The methods disagree on it if two put it in opposite orders, each by more than any stated margin, and it's otherwise too close to tell if one is within that margin. Signs are counted likewise. A percentage is null where the mean size is within the margin. Agreement between methods doesn't show that they're right.", "quantities": [{"quantity": "the barrier from the lowest earlier minimum on the surface to the saddle, in eV", "methods_and_checks": [{"for": ["0, (*N)₂(*NH)Si(OH), bond to *N (a back bond)"], "about": "Plane-wave PAW DFT on slabs in VASP 6.6.1, with no zero-point terms. A learned potential proposed the structures, r²SCAN+rVV10 converged them, and any other method is a single point on those. Where 17 saddles from the same search were set against experiments, mostly for small molecules on silicon and metals, r²SCAN+rVV10's energy from the gas was off by 0.38 eV on average (70% of their mean size), and too low in 16. Against seven measured activation energies of eliminations from silanes, halodisilanes and germanes in the gas, r²SCAN+rVV10 with zero-point terms was off by 0.18 eV on average (8%), and missed our mark on the changes between like reactions (0.28 eV off, or about 100% of their mean size). On those molecules ωB97M-V (7%) and CCSD(T) (5%) met our marks. The highest step of one atom's removal didn't predict the measured activation energies of eight whole etches of Si and SiO₂, and missed our mark. Three of those, all by halogens or their atoms, had a stage for which no path to a stable product was found, and the other five were off by 0.8 eV on average (about 80%). These checks, and any counts of repeated searches, are from calculations in our DFT code, another code. The quickest 26 of 28 steps that were searched afresh in both codes had the same sort of outcome, though in one a search found only a part of the path. Their r²SCAN+rVV10 barriers and other energies differed by a mean 0.018 eV (under 2%), and by at most 0.05 eV but for two reaction energies (0.13 and 0.28 eV), whose searches probably found different products. The other 2 weren't compared. RPBE has no dispersion term, so can put a state that dispersion binds, as it does a large adsorbed molecule, far too high. The methods' agreement is therefore also counted without it. A value “on a cluster” is a hybrid's on the slab, corrected to the named method on a cluster that is cut from it, and so isn't independent of that hybrid's."}, {"for": ["0, (*N)₂(*NH)Si(OH), bond to *NH (a back bond)"], "about": "Plane-wave PAW DFT on slabs in VASP 6.6.1, with no zero-point terms. A learned potential proposed the structures, r²SCAN+rVV10 converged them, and any other method is a single point on those. Where 17 saddles from the same search were set against experiments, mostly for small molecules on silicon and metals, r²SCAN+rVV10's energy from the gas was off by 0.38 eV on average (70% of their mean size), and too low in 16. Against seven measured activation energies of eliminations from silanes, halodisilanes and germanes in the gas, r²SCAN+rVV10 with zero-point terms was off by 0.18 eV on average (8%), and missed our mark on the changes between like reactions (0.28 eV off, or about 100% of their mean size). On those molecules ωB97M-V (7%) and CCSD(T) (5%) met our marks. The highest step of one atom's removal didn't predict the measured activation energies of eight whole etches of Si and SiO₂, and missed our mark. Three of those, all by halogens or their atoms, had a stage for which no path to a stable product was found, and the other five were off by 0.8 eV on average (about 80%). These checks, and any counts of repeated searches, are from calculations in our DFT code, another code. The quickest 26 of 28 steps that were searched afresh in both codes had the same sort of outcome, though in one a search found only a part of the path. Their r²SCAN+rVV10 barriers and other energies differed by a mean 0.018 eV (under 2%), and by at most 0.05 eV but for two reaction energies (0.13 and 0.28 eV), whose searches probably found different products. The other 2 weren't compared. RPBE has no dispersion term, so can put a state that dispersion binds, as it does a large adsorbed molecule, far too high. The methods' agreement is therefore also counted without it."}], "members": [{"member": "0, (*N)₂(*NH)Si(OH), bond to *N (a back bond)", "note": "Its own record lists a doubt.", "r²SCAN+rVV10": 2.28, "CCSD(T) on a cluster": 2.47, "HSE06-D3(BJ)": 2.39, "rev-vdW-DF2": 2.27, "RPBE": 2.69, "ωB97M-V on a cluster": 2.42}, {"member": "0, (*N)₂(*NH)Si(OH), bond to *NH (a back bond)", "note": "Its own record lists a doubt. The bond may stay as a dative one, so this is an addition across it. A proton is held on the way by the surface's own N, so the surface helps this path as a base or a relay would. The relay gives its proton to a neighbouring NH₂, which delivers one without the relay. The two intermediates are alike but for the numbering of that group's H atoms. ", "r²SCAN+rVV10": 1.92, "HSE06-D3(BJ)": 2.08, "rev-vdW-DF2": 1.85, "RPBE": 2.36}], "agreement": {"margin": 0.03, "all methods but CCSD(T) on a cluster and RPBE and ωB97M-V on a cluster": {"on_each_member's_sign": {"agree": 2, "disagree": 0}, "on_each_pair's_order": {"agree": 1, "disagree": 0}}, "all methods": {"on_each_member's_sign": {"agree": 2, "disagree": 0}, "on_each_pair's_order": {"agree": 1, "disagree": 0}}, "HSE06-D3(BJ) against r²SCAN+rVV10": {"on_each_member's_sign": {"agree": 2, "disagree": 0}, "on_each_pair's_order": {"agree": 1, "disagree": 0}, "mean_difference": 0.135, "mean_absolute_difference_as_percent_of_the_mean_size": 6.4, "mean_absolute_difference_in_changes_between_members_as_percent_of_their_mean_size": 13.9}, "rev-vdW-DF2 against r²SCAN+rVV10": {"on_each_member's_sign": {"agree": 2, "disagree": 0}, "on_each_pair's_order": {"agree": 1, "disagree": 0}, "mean_difference": -0.04, "mean_absolute_difference_as_percent_of_the_mean_size": 1.9, "mean_absolute_difference_in_changes_between_members_as_percent_of_their_mean_size": 16.7}, "RPBE against r²SCAN+rVV10": {"on_each_member's_sign": {"agree": 2, "disagree": 0}, "on_each_pair's_order": {"agree": 1, "disagree": 0}, "mean_difference": 0.425, "mean_absolute_difference_as_percent_of_the_mean_size": 20.2, "mean_absolute_difference_in_changes_between_members_as_percent_of_their_mean_size": 8.3}}}, {"quantity": "the largest rise on the whole way from the reactants to the products, any desorption included, in eV", "methods_and_checks": [{"for": ["0, (*N)₂(*NH)Si(OH), bond to *N (a back bond)"], "about": "Plane-wave PAW DFT on slabs in VASP 6.6.1, with no zero-point terms. A learned potential proposed the structures, r²SCAN+rVV10 converged them, and any other method is a single point on those. Where 17 saddles from the same search were set against experiments, mostly for small molecules on silicon and metals, r²SCAN+rVV10's energy from the gas was off by 0.38 eV on average (70% of their mean size), and too low in 16. Against seven measured activation energies of eliminations from silanes, halodisilanes and germanes in the gas, r²SCAN+rVV10 with zero-point terms was off by 0.18 eV on average (8%), and missed our mark on the changes between like reactions (0.28 eV off, or about 100% of their mean size). On those molecules ωB97M-V (7%) and CCSD(T) (5%) met our marks. The highest step of one atom's removal didn't predict the measured activation energies of eight whole etches of Si and SiO₂, and missed our mark. Three of those, all by halogens or their atoms, had a stage for which no path to a stable product was found, and the other five were off by 0.8 eV on average (about 80%). These checks, and any counts of repeated searches, are from calculations in our DFT code, another code. The quickest 26 of 28 steps that were searched afresh in both codes had the same sort of outcome, though in one a search found only a part of the path. Their r²SCAN+rVV10 barriers and other energies differed by a mean 0.018 eV (under 2%), and by at most 0.05 eV but for two reaction energies (0.13 and 0.28 eV), whose searches probably found different products. The other 2 weren't compared. RPBE has no dispersion term, so can put a state that dispersion binds, as it does a large adsorbed molecule, far too high. The methods' agreement is therefore also counted without it. A value “on a cluster” is a hybrid's on the slab, corrected to the named method on a cluster that is cut from it, and so isn't independent of that hybrid's."}, {"for": ["0, (*N)₂(*NH)Si(OH), bond to *NH (a back bond)"], "about": "Plane-wave PAW DFT on slabs in VASP 6.6.1, with no zero-point terms. A learned potential proposed the structures, r²SCAN+rVV10 converged them, and any other method is a single point on those. Where 17 saddles from the same search were set against experiments, mostly for small molecules on silicon and metals, r²SCAN+rVV10's energy from the gas was off by 0.38 eV on average (70% of their mean size), and too low in 16. Against seven measured activation energies of eliminations from silanes, halodisilanes and germanes in the gas, r²SCAN+rVV10 with zero-point terms was off by 0.18 eV on average (8%), and missed our mark on the changes between like reactions (0.28 eV off, or about 100% of their mean size). On those molecules ωB97M-V (7%) and CCSD(T) (5%) met our marks. The highest step of one atom's removal didn't predict the measured activation energies of eight whole etches of Si and SiO₂, and missed our mark. Three of those, all by halogens or their atoms, had a stage for which no path to a stable product was found, and the other five were off by 0.8 eV on average (about 80%). These checks, and any counts of repeated searches, are from calculations in our DFT code, another code. The quickest 26 of 28 steps that were searched afresh in both codes had the same sort of outcome, though in one a search found only a part of the path. Their r²SCAN+rVV10 barriers and other energies differed by a mean 0.018 eV (under 2%), and by at most 0.05 eV but for two reaction energies (0.13 and 0.28 eV), whose searches probably found different products. The other 2 weren't compared. RPBE has no dispersion term, so can put a state that dispersion binds, as it does a large adsorbed molecule, far too high. The methods' agreement is therefore also counted without it."}], "members": [{"member": "0, (*N)₂(*NH)Si(OH), bond to *N (a back bond)", "note": "Its own record lists a doubt.", "r²SCAN+rVV10": 2.28, "CCSD(T) on a cluster": 2.47, "HSE06-D3(BJ)": 2.39, "rev-vdW-DF2": 2.27, "RPBE": 2.69, "ωB97M-V on a cluster": 2.42}, {"member": "0, (*N)₂(*NH)Si(OH), bond to *NH (a back bond)", "note": "Its own record lists a doubt. The bond may stay as a dative one, so this is an addition across it. It includes the relay's own desorption. In r²SCAN+rVV10 its surface after the step lies 0.20 eV above the lowest product found, so a better way to the gas may need up to that much less. A proton is held on the way by the surface's own N, so the surface helps this path as a base or a relay would. The relay gives its proton to a neighbouring NH₂, which delivers one without the relay. The two intermediates are alike but for the numbering of that group's H atoms. ", "r²SCAN+rVV10": 2.12, "HSE06-D3(BJ)": 2.18, "rev-vdW-DF2": 2.04, "RPBE": 2.36}], "agreement": {"margin": 0.03, "all methods but CCSD(T) on a cluster and RPBE and ωB97M-V on a cluster": {"on_each_member's_sign": {"agree": 2, "disagree": 0}, "on_each_pair's_order": {"agree": 1, "disagree": 0}}, "all methods": {"on_each_member's_sign": {"agree": 2, "disagree": 0}, "on_each_pair's_order": {"agree": 1, "disagree": 0}}, "HSE06-D3(BJ) against r²SCAN+rVV10": {"on_each_member's_sign": {"agree": 2, "disagree": 0}, "on_each_pair's_order": {"agree": 1, "disagree": 0}, "mean_difference": 0.085, "mean_absolute_difference_as_percent_of_the_mean_size": 3.9, "mean_absolute_difference_in_changes_between_members_as_percent_of_their_mean_size": 31.3}, "rev-vdW-DF2 against r²SCAN+rVV10": {"on_each_member's_sign": {"agree": 2, "disagree": 0}, "on_each_pair's_order": {"agree": 1, "disagree": 0}, "mean_difference": -0.045, "mean_absolute_difference_as_percent_of_the_mean_size": 2.0, "mean_absolute_difference_in_changes_between_members_as_percent_of_their_mean_size": 43.8}, "RPBE against r²SCAN+rVV10": {"on_each_member's_sign": {"agree": 2, "disagree": 0}, "on_each_pair's_order": {"agree": 1, "disagree": 0}, "mean_difference": 0.325, "mean_absolute_difference_as_percent_of_the_mean_size": 14.8, "mean_absolute_difference_in_changes_between_members_as_percent_of_their_mean_size": 106.3}}}, {"quantity": "the saddle's energy from the gas, in eV", "methods_and_checks": [{"for": ["0, (*N)₂(*NH)Si(OH), bond to *N (a back bond)"], "about": "Plane-wave PAW DFT on slabs in VASP 6.6.1, with no zero-point terms. A learned potential proposed the structures, r²SCAN+rVV10 converged them, and any other method is a single point on those. Where 17 saddles from the same search were set against experiments, mostly for small molecules on silicon and metals, r²SCAN+rVV10's energy from the gas was off by 0.38 eV on average (70% of their mean size), and too low in 16. Against seven measured activation energies of eliminations from silanes, halodisilanes and germanes in the gas, r²SCAN+rVV10 with zero-point terms was off by 0.18 eV on average (8%), and missed our mark on the changes between like reactions (0.28 eV off, or about 100% of their mean size). On those molecules ωB97M-V (7%) and CCSD(T) (5%) met our marks. The highest step of one atom's removal didn't predict the measured activation energies of eight whole etches of Si and SiO₂, and missed our mark. Three of those, all by halogens or their atoms, had a stage for which no path to a stable product was found, and the other five were off by 0.8 eV on average (about 80%). These checks, and any counts of repeated searches, are from calculations in our DFT code, another code. The quickest 26 of 28 steps that were searched afresh in both codes had the same sort of outcome, though in one a search found only a part of the path. Their r²SCAN+rVV10 barriers and other energies differed by a mean 0.018 eV (under 2%), and by at most 0.05 eV but for two reaction energies (0.13 and 0.28 eV), whose searches probably found different products. The other 2 weren't compared. RPBE has no dispersion term, so can put a state that dispersion binds, as it does a large adsorbed molecule, far too high. The methods' agreement is therefore also counted without it. A value “on a cluster” is a hybrid's on the slab, corrected to the named method on a cluster that is cut from it, and so isn't independent of that hybrid's."}, {"for": ["0, (*N)₂(*NH)Si(OH), bond to *NH (a back bond)"], "about": "Plane-wave PAW DFT on slabs in VASP 6.6.1, with no zero-point terms. A learned potential proposed the structures, r²SCAN+rVV10 converged them, and any other method is a single point on those. Where 17 saddles from the same search were set against experiments, mostly for small molecules on silicon and metals, r²SCAN+rVV10's energy from the gas was off by 0.38 eV on average (70% of their mean size), and too low in 16. Against seven measured activation energies of eliminations from silanes, halodisilanes and germanes in the gas, r²SCAN+rVV10 with zero-point terms was off by 0.18 eV on average (8%), and missed our mark on the changes between like reactions (0.28 eV off, or about 100% of their mean size). On those molecules ωB97M-V (7%) and CCSD(T) (5%) met our marks. The highest step of one atom's removal didn't predict the measured activation energies of eight whole etches of Si and SiO₂, and missed our mark. Three of those, all by halogens or their atoms, had a stage for which no path to a stable product was found, and the other five were off by 0.8 eV on average (about 80%). These checks, and any counts of repeated searches, are from calculations in our DFT code, another code. The quickest 26 of 28 steps that were searched afresh in both codes had the same sort of outcome, though in one a search found only a part of the path. Their r²SCAN+rVV10 barriers and other energies differed by a mean 0.018 eV (under 2%), and by at most 0.05 eV but for two reaction energies (0.13 and 0.28 eV), whose searches probably found different products. The other 2 weren't compared. RPBE has no dispersion term, so can put a state that dispersion binds, as it does a large adsorbed molecule, far too high. The methods' agreement is therefore also counted without it."}], "members": [{"member": "0, (*N)₂(*NH)Si(OH), bond to *N (a back bond)", "note": "Its own record lists a doubt.", "r²SCAN+rVV10": 1.32, "CCSD(T) on a cluster": 1.62, "HSE06-D3(BJ)": 1.47, "rev-vdW-DF2": 1.36, "RPBE": 2.32, "ωB97M-V on a cluster": 1.55}, {"member": "0, (*N)₂(*NH)Si(OH), bond to *NH (a back bond)", "note": "Its own record lists a doubt. The bond may stay as a dative one, so this is an addition across it. A proton is held on the way by the surface's own N, so the surface helps this path as a base or a relay would. The relay gives its proton to a neighbouring NH₂, which delivers one without the relay. The two intermediates are alike but for the numbering of that group's H atoms. ", "r²SCAN+rVV10": 0.96, "HSE06-D3(BJ)": 1.17, "rev-vdW-DF2": 0.98, "RPBE": 2.05}], "agreement": {"margin": 0.03, "all methods but CCSD(T) on a cluster and RPBE and ωB97M-V on a cluster": {"on_each_member's_sign": {"agree": 2, "disagree": 0}, "on_each_pair's_order": {"agree": 1, "disagree": 0}}, "all methods": {"on_each_member's_sign": {"agree": 2, "disagree": 0}, "on_each_pair's_order": {"agree": 1, "disagree": 0}}, "HSE06-D3(BJ) against r²SCAN+rVV10": {"on_each_member's_sign": {"agree": 2, "disagree": 0}, "on_each_pair's_order": {"agree": 1, "disagree": 0}, "mean_difference": 0.18, "mean_absolute_difference_as_percent_of_the_mean_size": 15.8, "mean_absolute_difference_in_changes_between_members_as_percent_of_their_mean_size": 16.7}, "rev-vdW-DF2 against r²SCAN+rVV10": {"on_each_member's_sign": {"agree": 2, "disagree": 0}, "on_each_pair's_order": {"agree": 1, "disagree": 0}, "mean_difference": 0.03, "mean_absolute_difference_as_percent_of_the_mean_size": 2.6, "mean_absolute_difference_in_changes_between_members_as_percent_of_their_mean_size": 5.6}, "RPBE against r²SCAN+rVV10": {"on_each_member's_sign": {"agree": 2, "disagree": 0}, "on_each_pair's_order": {"agree": 1, "disagree": 0}, "mean_difference": 1.04, "mean_absolute_difference_as_percent_of_the_mean_size": 91.7, "mean_absolute_difference_in_changes_between_members_as_percent_of_their_mean_size": 25.0}}}, {"quantity": "the adsorption energy, in eV", "methods_and_checks": [{"for": ["0, (*N)₂(*NH)Si(OH), bond to *N (a back bond)"], "about": "Plane-wave PAW DFT on slabs in VASP 6.6.1, with no zero-point terms. A learned potential proposed the structures, r²SCAN+rVV10 converged them, and any other method is a single point on those. Where 17 saddles from the same search were set against experiments, mostly for small molecules on silicon and metals, r²SCAN+rVV10's energy from the gas was off by 0.38 eV on average (70% of their mean size), and too low in 16. Against seven measured activation energies of eliminations from silanes, halodisilanes and germanes in the gas, r²SCAN+rVV10 with zero-point terms was off by 0.18 eV on average (8%), and missed our mark on the changes between like reactions (0.28 eV off, or about 100% of their mean size). On those molecules ωB97M-V (7%) and CCSD(T) (5%) met our marks. The highest step of one atom's removal didn't predict the measured activation energies of eight whole etches of Si and SiO₂, and missed our mark. Three of those, all by halogens or their atoms, had a stage for which no path to a stable product was found, and the other five were off by 0.8 eV on average (about 80%). These checks, and any counts of repeated searches, are from calculations in our DFT code, another code. The quickest 26 of 28 steps that were searched afresh in both codes had the same sort of outcome, though in one a search found only a part of the path. Their r²SCAN+rVV10 barriers and other energies differed by a mean 0.018 eV (under 2%), and by at most 0.05 eV but for two reaction energies (0.13 and 0.28 eV), whose searches probably found different products. The other 2 weren't compared. RPBE has no dispersion term, so can put a state that dispersion binds, as it does a large adsorbed molecule, far too high. The methods' agreement is therefore also counted without it. A value “on a cluster” is a hybrid's on the slab, corrected to the named method on a cluster that is cut from it, and so isn't independent of that hybrid's."}, {"for": ["0, (*N)₂(*NH)Si(OH), bond to *NH (a back bond)"], "about": "Plane-wave PAW DFT on slabs in VASP 6.6.1, with no zero-point terms. A learned potential proposed the structures, r²SCAN+rVV10 converged them, and any other method is a single point on those. Where 17 saddles from the same search were set against experiments, mostly for small molecules on silicon and metals, r²SCAN+rVV10's energy from the gas was off by 0.38 eV on average (70% of their mean size), and too low in 16. Against seven measured activation energies of eliminations from silanes, halodisilanes and germanes in the gas, r²SCAN+rVV10 with zero-point terms was off by 0.18 eV on average (8%), and missed our mark on the changes between like reactions (0.28 eV off, or about 100% of their mean size). On those molecules ωB97M-V (7%) and CCSD(T) (5%) met our marks. The highest step of one atom's removal didn't predict the measured activation energies of eight whole etches of Si and SiO₂, and missed our mark. Three of those, all by halogens or their atoms, had a stage for which no path to a stable product was found, and the other five were off by 0.8 eV on average (about 80%). These checks, and any counts of repeated searches, are from calculations in our DFT code, another code. The quickest 26 of 28 steps that were searched afresh in both codes had the same sort of outcome, though in one a search found only a part of the path. Their r²SCAN+rVV10 barriers and other energies differed by a mean 0.018 eV (under 2%), and by at most 0.05 eV but for two reaction energies (0.13 and 0.28 eV), whose searches probably found different products. The other 2 weren't compared. RPBE has no dispersion term, so can put a state that dispersion binds, as it does a large adsorbed molecule, far too high. The methods' agreement is therefore also counted without it."}], "members": [{"member": "0, (*N)₂(*NH)Si(OH), bond to *N (a back bond)", "note": "Its own record lists a doubt.", "r²SCAN+rVV10": -0.96, "CCSD(T) on a cluster": -0.85, "HSE06-D3(BJ)": -0.93, "rev-vdW-DF2": -0.91, "RPBE": -0.36, "ωB97M-V on a cluster": -0.87}, {"member": "0, (*N)₂(*NH)Si(OH), bond to *NH (a back bond)", "note": "Its own record lists a doubt. The bond may stay as a dative one, so this is an addition across it.", "r²SCAN+rVV10": -0.96, "HSE06-D3(BJ)": -0.91, "rev-vdW-DF2": -0.87, "RPBE": -0.31}], "agreement": {"margin": 0.03, "all methods but CCSD(T) on a cluster and RPBE and ωB97M-V on a cluster": {"on_each_member's_sign": {"agree": 2, "disagree": 0}, "on_each_pair's_order": {"agree": 0, "disagree": 0, "too_close_to_tell": 1}}, "all methods": {"on_each_member's_sign": {"agree": 2, "disagree": 0}, "on_each_pair's_order": {"agree": 0, "disagree": 0, "too_close_to_tell": 1}}, "HSE06-D3(BJ) against r²SCAN+rVV10": {"on_each_member's_sign": {"agree": 2, "disagree": 0}, "on_each_pair's_order": {"agree": 0, "disagree": 0, "too_close_to_tell": 1}, "mean_difference": 0.04, "mean_absolute_difference_as_percent_of_the_mean_size": 4.2, "mean_absolute_difference_in_changes_between_members_as_percent_of_their_mean_size": null}, "rev-vdW-DF2 against r²SCAN+rVV10": {"on_each_member's_sign": {"agree": 2, "disagree": 0}, "on_each_pair's_order": {"agree": 0, "disagree": 0, "too_close_to_tell": 1}, "mean_difference": 0.07, "mean_absolute_difference_as_percent_of_the_mean_size": 7.3, "mean_absolute_difference_in_changes_between_members_as_percent_of_their_mean_size": null}, "RPBE against r²SCAN+rVV10": {"on_each_member's_sign": {"agree": 2, "disagree": 0}, "on_each_pair's_order": {"agree": 0, "disagree": 0, "too_close_to_tell": 1}, "mean_difference": 0.625, "mean_absolute_difference_as_percent_of_the_mean_size": 65.1, "mean_absolute_difference_in_changes_between_members_as_percent_of_their_mean_size": null}}}, {"quantity": "the reaction energy, in eV", "methods_and_checks": [{"for": ["0, (*N)₂(*NH)Si(OH), bond to *N (a back bond)"], "about": "Plane-wave PAW DFT on slabs in VASP 6.6.1, with no zero-point terms. A learned potential proposed the structures, r²SCAN+rVV10 converged them, and any other method is a single point on those. Where 17 saddles from the same search were set against experiments, mostly for small molecules on silicon and metals, r²SCAN+rVV10's energy from the gas was off by 0.38 eV on average (70% of their mean size), and too low in 16. Against seven measured activation energies of eliminations from silanes, halodisilanes and germanes in the gas, r²SCAN+rVV10 with zero-point terms was off by 0.18 eV on average (8%), and missed our mark on the changes between like reactions (0.28 eV off, or about 100% of their mean size). On those molecules ωB97M-V (7%) and CCSD(T) (5%) met our marks. The highest step of one atom's removal didn't predict the measured activation energies of eight whole etches of Si and SiO₂, and missed our mark. Three of those, all by halogens or their atoms, had a stage for which no path to a stable product was found, and the other five were off by 0.8 eV on average (about 80%). These checks, and any counts of repeated searches, are from calculations in our DFT code, another code. The quickest 26 of 28 steps that were searched afresh in both codes had the same sort of outcome, though in one a search found only a part of the path. Their r²SCAN+rVV10 barriers and other energies differed by a mean 0.018 eV (under 2%), and by at most 0.05 eV but for two reaction energies (0.13 and 0.28 eV), whose searches probably found different products. The other 2 weren't compared. RPBE has no dispersion term, so can put a state that dispersion binds, as it does a large adsorbed molecule, far too high. The methods' agreement is therefore also counted without it. A value “on a cluster” is a hybrid's on the slab, corrected to the named method on a cluster that is cut from it, and so isn't independent of that hybrid's."}, {"for": ["0, (*N)₂(*NH)Si(OH), bond to *NH (a back bond)"], "about": "Plane-wave PAW DFT on slabs in VASP 6.6.1, with no zero-point terms. A learned potential proposed the structures, r²SCAN+rVV10 converged them, and any other method is a single point on those. Where 17 saddles from the same search were set against experiments, mostly for small molecules on silicon and metals, r²SCAN+rVV10's energy from the gas was off by 0.38 eV on average (70% of their mean size), and too low in 16. Against seven measured activation energies of eliminations from silanes, halodisilanes and germanes in the gas, r²SCAN+rVV10 with zero-point terms was off by 0.18 eV on average (8%), and missed our mark on the changes between like reactions (0.28 eV off, or about 100% of their mean size). On those molecules ωB97M-V (7%) and CCSD(T) (5%) met our marks. The highest step of one atom's removal didn't predict the measured activation energies of eight whole etches of Si and SiO₂, and missed our mark. Three of those, all by halogens or their atoms, had a stage for which no path to a stable product was found, and the other five were off by 0.8 eV on average (about 80%). These checks, and any counts of repeated searches, are from calculations in our DFT code, another code. The quickest 26 of 28 steps that were searched afresh in both codes had the same sort of outcome, though in one a search found only a part of the path. Their r²SCAN+rVV10 barriers and other energies differed by a mean 0.018 eV (under 2%), and by at most 0.05 eV but for two reaction energies (0.13 and 0.28 eV), whose searches probably found different products. The other 2 weren't compared. RPBE has no dispersion term, so can put a state that dispersion binds, as it does a large adsorbed molecule, far too high. The methods' agreement is therefore also counted without it."}], "members": [{"member": "0, (*N)₂(*NH)Si(OH), bond to *N (a back bond)", "note": "Its own record lists a doubt. It's to the lowest product found, which is at another bond or site than the path. The path's own is +0.88 eV in r²SCAN+rVV10.", "r²SCAN+rVV10": 0.03, "HSE06-D3(BJ)": 0.2, "rev-vdW-DF2": 0.14, "RPBE": 0.53}, {"member": "0, (*N)₂(*NH)Si(OH), bond to *NH (a back bond)", "note": "Its own record lists a doubt. The bond may stay as a dative one, so this is an addition across it. It's to the lowest product found. The path's own is +1.16 eV in r²SCAN+rVV10.", "r²SCAN+rVV10": 0.96, "HSE06-D3(BJ)": 1.08, "rev-vdW-DF2": 0.98, "RPBE": 1.73}], "agreement": {"margin": 0.03, "all methods but RPBE": {"on_each_member's_sign": {"agree": 1, "disagree": 0, "too_close_to_tell": 1}, "on_each_pair's_order": {"agree": 1, "disagree": 0}}, "all methods": {"on_each_member's_sign": {"agree": 1, "disagree": 0, "too_close_to_tell": 1}, "on_each_pair's_order": {"agree": 1, "disagree": 0}}, "HSE06-D3(BJ) against r²SCAN+rVV10": {"on_each_member's_sign": {"agree": 1, "disagree": 0, "too_close_to_tell": 1}, "on_each_pair's_order": {"agree": 1, "disagree": 0}, "mean_difference": 0.145, "mean_absolute_difference_as_percent_of_the_mean_size": 29.3, "mean_absolute_difference_in_changes_between_members_as_percent_of_their_mean_size": 5.4}, "rev-vdW-DF2 against r²SCAN+rVV10": {"on_each_member's_sign": {"agree": 1, "disagree": 0, "too_close_to_tell": 1}, "on_each_pair's_order": {"agree": 1, "disagree": 0}, "mean_difference": 0.065, "mean_absolute_difference_as_percent_of_the_mean_size": 13.1, "mean_absolute_difference_in_changes_between_members_as_percent_of_their_mean_size": 9.7}, "RPBE against r²SCAN+rVV10": {"on_each_member's_sign": {"agree": 1, "disagree": 0, "too_close_to_tell": 1}, "on_each_pair's_order": {"agree": 1, "disagree": 0}, "mean_difference": 0.635, "mean_absolute_difference_as_percent_of_the_mean_size": 128.3, "mean_absolute_difference_in_changes_between_members_as_percent_of_their_mean_size": 29.0}}}]}